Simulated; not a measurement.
{"material": "amorphous Ta₆₇Si₁₇Ti₁₆ oxide", "family": "optical oxide films and glasses", "design": {"base": "Ta", "second": "Si", "second_percent": 17, "third": "Ti", "third_percent": 16, "fourth": null, "fourth_percent": 0}, "nominal_atomic_percent": {"O": 70.01, "Si": 5.1, "Ta": 20.09, "Ti": 4.8}, "method": "The learned potential PET-MAD-S 1.6 cooled 6 melts of about 100 atoms (starting temperature 4000 to 4400 K) at 88 to 97 K/ps, with its pressure corrected to DFT's, to 45% of their starting temperature, and then to 300 K in a few ps. r²SCAN+rVV10 then relaxed each glass's atoms and volume at 0 K. Springs kept the hot anions from pairing. So fast a quench leaves more disorder than a real glass has, and the composition may really crystallise or unmix. VASP then calculated the cells in r²SCAN+rVV10 at one k-point, without spin. A cell counts as relaxed if no force is over 0.15 eV/Å. A learned potential proposes how the ions follow a strain or a field, and directions in which it slides are pinned. That can leave one cell's modulus a fifth too high. The moduli are Voigt's averages, an upper bound. Neighbours are counted within 1.32 times the cation's usual distance to its three nearest anions, and their means are over the cations. The mean bond length averages each kind of bond's median. The formation energy is from the elements' crystals and molecules, whose runs had their own cutoff and k-meshes, with no correction. The electrons' responses are plain r²SCAN's. The spectrum is of independent electrons on a finer mesh, with the empty bands raised by HSE06's shift. Tauc's line is fitted where α is 30,000 to 200,000 per cm, and no gap is given where it ends well below the cells' lowest transitions. The index is at 633 nm, from ε∞ in a finite field, with that spectrum's dispersion.", "check_against_measurements": {"summary": "Against measurements on dense films and bulk glasses of oxides and oxynitrides, this method's mean error, and its root-mean-square error in a change, were: density 1% low and 5% (45 cases); Young's modulus 18% low and 21% (29 cases); index 1% high and 3% (34 cases); dielectric constant κ 3% low and 37% (76 cases); Tauc gap 13% low and 23% (31 cases, and 1 with no value). Over amorphous materials of all sorts, they were 1% high and 2% for 50 bond lengths, and 1% high and 13% for 53 coordination numbers. No formation energy or thermal conductivity was compared.", "properties": {"density": {"bar": "met", "least_change_taken_as_resolved": "12%"}, "Young's modulus": {"bar": "missed, with an error in a change of 21% (23% among films), against a bar of 11% and 64% for predicting no change", "least_change_taken_as_resolved": "26%"}, "refractive index": {"bar": "missed, with an error in a change of 4.1% among films, against a bar of 3.5% and 19% for predicting no change", "least_change_taken_as_resolved": "7%"}, "dielectric constant κ": {"bar": "missed, with an error in a change of 37% (45% among films), against a bar of 15% and 90% for predicting no change", "least_change_taken_as_resolved": "57%"}, "Tauc gap": {"bar": "missed, with an error in a change of 23%, against a bar of 9% and 39% for predicting no change", "least_change_taken_as_resolved": "26%"}, "mean bond length": {"bar": "missed, with an error in a change of 2.7% among films, against a bar of 2% and 22% for predicting no change", "least_change_taken_as_resolved": "4%"}, "mean coordination number": {"bar": "missed, with an error in a change of 13% (15% among films), against a bar of 10% and 69% for predicting no change", "least_change_taken_as_resolved": "17%"}}}, "density_g_per_cm3": {"mean": 6.234, "standard_error": 0.169, "cells": 6}, "youngs_modulus_gpa": {"mean": 84.0, "standard_error": 5.323, "cells": 6}, "refractive_index": {"mean": 2.062, "standard_error": 0.029, "cells": 4}, "static_dielectric_constant": {"mean": 16.817, "standard_error": 0.888, "cells": 4}, "tauc_gap_ev": {"mean": 4.551, "standard_error": 0.062, "cells": 4}, "mean_coordination": {"mean": 5.246, "standard_error": 0.086, "cells": 6}, "mean_bond_length_angstrom": {"mean": 1.896, "standard_error": 0.009, "cells": 6}, "formation_energy_ev_per_atom": {"mean": -3.046, "standard_error": 0.006, "cells": 6}, "reuss_lower_bound_on_youngs_modulus_gpa": 65.854, "neighbours": {"O": {"Si": {"number": 0.289, "median_distance_angstrom": 1.623}, "Ta": {"number": 1.622, "median_distance_angstrom": 1.953}, "Ti": {"number": 0.335, "median_distance_angstrom": 1.855}}, "Si": {"O": {"number": 4.033, "median_distance_angstrom": 1.623}}, "Ta": {"O": {"number": 5.65, "median_distance_angstrom": 1.953}}, "Ti": {"O": {"number": 4.828, "median_distance_angstrom": 1.855}}}, "spectrum": {"note": "Near and below the gap it includes the defect states that so fast a quench leaves.", "photon_energy_ev": [3.6, 4.1, 4.6, 5.1, 5.6, 6.1, 6.6, 7.1, 7.6], "epsilon_2": [0.0, 0.001, 0.057, 0.771, 2.493, 3.969, 4.972, 5.122, 4.816]}, "notes_on_the_results": {"remarks": ["HSE06's highest filled and lowest empty levels at Γ, which may be a defect's, lie 4.51, 4.54, 4.25, 4.60 eV apart in the cells. It puts the six levels on each side of the gap 1.16 eV further apart, on average, than r²SCAN does.", "Tauc's line is fitted to the cells' mean r²SCAN spectrum of independent electrons, raised by that much, where α is 30,000 to 200,000 cm⁻¹. α first reaches 10,000 cm⁻¹ at 4.70 eV and 100,000 cm⁻¹ at 5.20 eV.", "The cells' own indices are 2.074, 2.036, 2.135, 2.000, and those cells' mean density is 6.392 g/cm³."]}, "run_times": ["melt and quench on the learned potential PET-MAD-S 1.6 (with VASP's single points, to correct its pressure), 6 runs (97 to 100 atoms): 6,070 to 6,892 s each on 4 vCPUs (AMD EPYC).", "r²SCAN+rVV10 relaxation in VASP, 6 runs (97 to 100 atoms): 470 to 1,885 s each on 16 vCPUs (AMD EPYC).", "r²SCAN response to a field in VASP, 4 runs (97 to 100 atoms): 1,721 to 3,291 s each on 16 vCPUs (AMD EPYC).", "r²SCAN+rVV10 force constants in VASP, 4 runs (97 to 100 atoms): 657 to 1,063 s each on 16 vCPUs (AMD EPYC, Intel Xeon).", "r²SCAN+rVV10 elastic constants in VASP, 6 runs (97 to 100 atoms): 862 to 1,992 s each on 16 vCPUs (AMD EPYC, Intel Xeon).", "HSE06 levels in VASP, 4 runs (97 to 100 atoms): 216 to 266 s each on 16 vCPUs (AMD EPYC, Intel Xeon).", "r²SCAN optical spectrum in VASP, 4 runs (97 to 100 atoms): 618 to 709 s each on 16 vCPUs (AMD EPYC, Intel Xeon).", "r²SCAN response to a field in VASP (again, by damped steps, as the Born charges had missed their sum rule) (100 atoms): 2,523 s on 16 vCPUs (Intel Xeon)."]}